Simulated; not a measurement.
{"material": "amorphous Si₃₉Hf₃₇Al₂₄ oxide", "nominal_atomic_percent": {"Al": 8.33, "Hf": 12.85, "O": 65.28, "Si": 13.54}, "how_its_cells_were_made": "The learned potential PET-MAD-S 1.6 cooled 6 melts of about 101 atoms (starting temperature 4100 to 4500 K) at 90 to 98 K/ps, with its pressure corrected to DFT's, to 45% of their starting temperature, and then to 300 K in a few ps. VASP, in r²SCAN+rVV10 without spin, then relaxed each glass's atoms and volume at 0 K. Springs kept the hot anions from pairing. So fast a quench leaves more disorder than a real glass has, and the composition may really crystallise or unmix.", "cell": "Number 2 of 6. One cell's values scatter about the glass's.", "atoms_in_the_cell": {"Al": 8, "Hf": 13, "O": 64, "Si": 13}, "structure": {"method": "A learned potential's quench, last relaxed in r²SCAN+rVV10 by our DFT code.", "cubic_cell_side_angstrom": 11.006, "positions_angstrom": {"Al": [[8.09, 9.95, 10.86], [8.14, 7.15, 7.02], [5.32, 10.44, 9.15], [0.89, 3.65, 5.07], [8.64, 6.7, 3.56], [0.06, 8.56, 3.18], [6.88, 0.02, 2.62], [3.66, 7.9, 0.06]], "Hf": [[9.3, 4.77, 0.53], [4.99, 2.33, 8.74], [10.26, 3.18, 8.27], [7.16, 4.79, 8.9], [1.93, 9.32, 6.28], [6.33, 2.83, 1.32], [1.81, 5.72, 1.11], [4.21, 3.98, 3.6], [3.14, 1.14, 4.8], [7.66, 0.87, 7.68], [6.49, 6.42, 1.46], [10.47, 10.51, 8.94], [9.72, 9.3, 5.79]], "O": [[8.52, 5.9, 2.03], [2.76, 5.36, 2.96], [3.84, 0.12, 3.29], [7.55, 8.16, 0.21], [5.63, 0.5, 1.41], [7.19, 3.69, 4.89], [3.15, 10.8, 6.2], [7.34, 1.21, 5.79], [9.66, 6.54, 10.6], [2.88, 0.52, 0.85], [5.5, 2.62, 10.61], [10.83, 9.61, 1.85], [4.81, 7.36, 1.2], [2.03, 7.42, 0.27], [0.19, 4.66, 0.99], [3.82, 9.52, 10.45], [7.5, 8.29, 5.78], [2.72, 7.12, 5.07], [7.02, 5.38, 10.83], [6.62, 9.93, 3.88], [0.91, 3.55, 6.85], [7.74, 6.96, 8.77], [3.31, 2.7, 7.69], [1.3, 0.73, 4.27], [8.93, 5.62, 4.84], [1.36, 10.68, 9.74], [8.25, 10.51, 1.63], [3.93, 0.65, 9.46], [9.23, 3.61, 6.64], [4.11, 6.94, 9.52], [6.97, 10.74, 9.79], [2.54, 5.09, 8.4], [1.02, 3.1, 9.23], [4.62, 6.72, 7.01], [0.79, 5.34, 4.77], [10.63, 2.68, 4.44], [1.05, 7.12, 2.82], [0.67, 8.94, 4.79], [8.81, 10.27, 7.4], [10.36, 1.13, 2.37], [3.25, 4.91, 10.95], [9.07, 4.22, 9.46], [4.17, 2.47, 2.16], [9.8, 0.04, 4.69], [6.93, 7.31, 3.39], [9.77, 7.64, 6.87], [5.01, 2.35, 4.8], [5.73, 4.59, 2.22], [2.56, 3.16, 4.59], [9.73, 0.05, 10.89], [8.19, 3.12, 0.95], [0.33, 9.99, 7.18], [9.26, 9.0, 9.68], [5.07, 4.57, 8.91], [4.99, 8.16, 4.89], [5.32, 8.94, 8.28], [4.79, 5.43, 4.8], [6.97, 2.85, 8.25], [5.69, 0.63, 7.83], [2.72, 8.32, 7.77], [9.66, 1.34, 8.52], [7.46, 5.46, 6.89], [9.49, 8.18, 3.84], [6.98, 1.7, 3.19]], "Si": [[1.78, 6.27, 4.0], [8.58, 7.55, 10.06], [4.08, 0.86, 1.88], [10.75, 1.14, 3.98], [2.03, 3.58, 8.05], [4.2, 7.84, 8.1], [8.26, 4.53, 5.75], [2.83, 10.85, 10.37], [6.66, 2.18, 4.73], [6.52, 8.48, 4.49], [9.92, 10.87, 1.49], [3.74, 5.31, 9.48], [4.32, 6.8, 5.43]]}}, "density": {"method": "The volume that VASP's r²SCAN+rVV10 gave after the learned potential's quench.", "known_error": "It was 4% from the measured density (root mean square) in 45 oxide glasses and dense films.", "g_per_cm3": 4.89}, "thermal_conductivity": {"method": "Calculated by the harmonic theory of Allen and Feldman, in r²SCAN+rVV10 without spin, by our plane-wave PAW DFT code. That relaxed the cell's atoms again at its volume, to 0.003 eV/Å, and found its force constants by perturbation theory, at 500 eV and Γ. They were interpolated to 4×4×4 wavevectors, with the long-ranged forces of the Born charges. A mode's diffusivity sums its couplings to the others by the heat flux, and we gave that sum's delta function a Gaussian's standard deviation of 1.4 meV, which is four spacings of the lower half of the modes. The modes have Bose–Einstein statistics, and the structure is frozen at every temperature. Anharmonicity, the long free paths of sound waves, any electrons' heat and a film's interfaces are left out.", "known_error": "It usually reads low, and it failed its check on films. For about 55 bulk oxide glasses at room temperature, it gave a median 0.8 of the measured value, and 0.65 to 1.1 for eight in ten. About a quarter of those were measured as diffusivities, which we multiplied by our own heat capacities. For 19 oxide and nitride films the median was 0.8 too, but that range was 0.5 to 1.6, and it predicted the changes between one laboratory's films no better than assuming none. In–Zn and In–Ga–Zn oxides read 0.45 to 0.75, and no oxide of Hf or Zr could be checked. Other temperatures are nearly unchecked, and the cold values can be much lower still, as Si₃N₄'s was at 100 K.", "at_300_k_w_per_m_k": 0.653, "along_x_y_and_z_at_300_k_w_per_m_k": [0.637, 0.638, 0.685], "by_temperature_w_per_m_k": {"100 K": 0.327, "150 K": 0.45, "200 K": 0.538, "250 K": 0.604, "300 K": 0.653, "400 K": 0.72, "500 K": 0.761, "600 K": 0.788}}, "dielectric_response": {"method": "Perturbation theory in r²SCAN+rVV10 by our DFT code, on a shifted 2×2×2 mesh, with the ions' part from the harmonic modes at Γ. One soft mode can dominate that part in a cell.", "known_error": "These weren't themselves checked against measurements. In 356 oxide cells both constants were a median 2% above those of a method in VASP, whose static constant erred by about 25% against measured oxides. That one was 1.6 to 1.8 times too high for five of nine films with much La or Zr, and only 0.4 to 0.6 of the four highest measured constants, those of Nb₂O₅, SrTa₂O₆, LaLuO₃ and a bismuth borate.", "electronic_dielectric_constant": 2.94, "static_dielectric_constant": 8.54, "mean_born_charges_e": {"Al": 2.78, "Hf": 4.53, "O": -1.95, "Si": 3.34}}, "run_times": ["r²SCAN+rVV10 relaxation, perturbation theory with a field and Allen–Feldman sums in our DFT code (98 atoms): 565 s on 16 vCPUs (AMD EPYC)."]}